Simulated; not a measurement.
{"formula": "Ba3Ag4Al2", "space_group": "C2/m", "property": "relaxed structure and formation energy", "method": {"name": "r²SCAN", "program": "dft", "known_error": "On alloys and other crystals with few anions or none in our tests, it missed measured formation enthalpies by 0.05 eV per atom and volumes by 1.5% on average. Its competing phases and elements may have used any of our builds. Put on one zero, their energies agreed within 0.13 meV per atom in nine of ten, but about one magnetic run in fifty ended in another state."}, "notes": ["A learned potential took the relaxation's first steps, and DFT finished it. No distortion of lower symmetry was looked for, except any that an order of spins or orbitals brings, so the crystal may be unstable against one.", "The hull is built from a list of measured and predicted phases of these elements, in the same method. Most of those were relaxed by a learned potential and then loosely by DFT, which in a few left the potential's cell as it was.", "In our tests the cohesive energies of 22 transition metals missed by 0.4 eV per atom on average, and a compound carries its elements' errors in proportion.", "The states at the Fermi level are averaged over about 0.1 eV.", "A label such as Ba1 counts that element's sites, in the structure's order.", "The formation energy is relative to bcc Ba, fcc Ag and fcc Al.", "Our list of phases has no other structure of this formula, so none was compared."], "values": {"formation_energy_eV_per_atom": -0.24, "energy_above_hull_meV_per_atom": 55, "cohesive_energy_eV_per_atom": 2.99, "band_gap_eV": 0.0, "states_at_fermi_level_per_eV_per_atom": 0.51, "unenhanced_sommerfeld_coefficient_mJ_per_K2_per_mol_of_atoms": 1.21, "density_g_per_cm3": 5.63, "volume_Å3_per_atom": 29.39, "magnetic_order": "none", "dimensions_of_bonding": 3, "is_polar": false, "nearest_neighbours_Å": {"Ag–Al": 2.63, "Ba–Ag": 3.37}, "neighbours": {"Ba1": "8 Ag (4 at 3.55, 2 at 3.72 and 2 at 3.76 Å) and 4 Al at 3.86 Å", "Ba2": "8 Ag at 3.37 to 3.88 Å, 4 Al (1 at 3.57, 2 at 3.59 and 1 at 3.69 Å) and 1 Ba at 3.74 Å", "Ag1": "3 Al (2 at 2.63 and 1 at 2.71 Å), 6 Ba at 3.48 to 3.88 Å and 2 Ag at 3.54 Å", "Ag2": "1 Al at 2.76 Å, 2 Ag at 2.97 Å and 6 Ba at 3.37 to 3.76 Å", "Al": "4 Ag (2 at 2.63, 1 at 2.71 and 1 at 2.76 Å) and 6 Ba at 3.57 to 3.86 Å"}, "shortest_distances_of_other_pairs_Å": {"Al–Al": 3.99}, "lowest_mixture_of_other_formulas": [{"formula": "BaAg2", "space_group": "P6/mmm", "share_of_atoms": 0.583, "formation_energy_eV_per_atom": -0.291, "structure_is_from": "the Materials Project"}, {"formula": "Ba7Al10", "space_group": "R-3m", "share_of_atoms": 0.283, "formation_energy_eV_per_atom": -0.299, "structure_is_from": "the Materials Project"}, {"formula": "Ba2Ag5Al5", "space_group": "Amm2", "share_of_atoms": 0.133, "formation_energy_eV_per_atom": -0.306, "structure_is_from": "the Materials Project"}], "energy_above_that_mixture_meV_per_atom": 55}, "structure": {"cell": {"a": 12.477, "b": 4.797, "c": 9.533, "beta": 112.02}, "sites": [["Ba", "2a", 0, 0, 0], ["Ba", "4i", 0.3768, 0, 0.3124], ["Ag", "4i", 0.1394, 0, 0.42], ["Ag", "4i", 0.276, 0, 0.9267], ["Al", "4i", 0.3334, 0, 0.6742]], "relaxed_in": "r²SCAN", "before_relaxation": {"source": "a calculated one from the Alexandria database", "space_group": "C2/m", "cell": {"a": 12.433, "b": 4.854, "c": 9.555, "beta": 111}, "sites": [["Ba", "2a", 0, 0, 0], ["Ba", "4i", 0.3756, 0, 0.3121], ["Ag", "4i", 0.1307, 0, 0.4177], ["Ag", "4i", 0.2777, 0, 0.9248], ["Al", "4i", 0.3312, 0, 0.6689]]}}, "notes_on_the_results": {"notes": ["The BaAg₂ in the mixture lies 7 meV per atom below a measured form, which is in space group Imma (COD 2009180).", "No lower state came from starting with parallel spins."]}, "run_times": {"relaxation_and_ground_state": ["The learned potential PET-MAD, first guess at the structure, which DFT may not use (9 atoms): 14 s on 4 vCPUs (AMD EPYC).", "r²SCAN single point, 2 runs (9 atoms): 7 s (120 k-points, light settings) and 9 s (36 k-points, spin-polarised) on 4 vCPUs (AMD EPYC).", "r²SCAN single point, 3 runs (9 atoms): from 8 s (120 k-points, spin-polarised, light settings) to 13 s (450 k-points) on 16 vCPUs (AMD EPYC), summing to 29 s.", "r²SCAN relaxation (9 atoms, 144 k-points, 5 steps): 12 s on 16 vCPUs (AMD EPYC).", "r²SCAN single point with band energies (9 atoms, 192 k-points, bands at 252 k-points): 22 s on 16 vCPUs (Intel Xeon).", "Together these used 19 vCPU-minutes."]}}